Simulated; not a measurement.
{"formula": "TiRh5", "space_group": "Cmmm", "property": "electric field gradients and quadrupole couplings", "method": {"name": "r²SCAN", "program": "dft", "known_error": "In our tests on 74 crystals, 83 quadrupole couplings of various elements lay typically 10% from the measured ones, and within 25% four times in five, though small ones can be far off."}, "notes": ["The gradients are for atoms at rest. Vzz is the tensor's principal value of largest size. A coupling is the size of eQVzz/h, for the isotope's tabulated quadrupole moment Q (Stone, IAEA, INDC(NDS)-0833, 2021). A site's number counts its element's sites in the structure's order."], "caution": "Some of these results are doubtful; see the notes after them.", "structure": {"cell": {"a": 3.801, "b": 11.494, "c": 3.817}, "sites": [["Ti", "2a", 0, 0, 0], ["Rh", "2c", 0.5, 0, 0.5], ["Rh", "4i", 0, 0.3361, 0], ["Rh", "4j", 0, 0.1674, 0.5]], "relaxed_in": "r²SCAN", "starting_structure": "a calculated one from the Alexandria database"}, "values": {"sites": {"Ti": {"Vzz_1e21_V_per_m2": 1.19, "asymmetry": 0.54, "Vzz_axis": "along c", "isotope": "49Ti", "quadrupole_coupling_size_MHz": 7.08, "highest_NQR_line_MHz": 1.47}, "Rh1": {"Vzz_1e21_V_per_m2": -4.1, "asymmetry": 0.27}, "Rh2": {"Vzz_1e21_V_per_m2": -0.71, "asymmetry": 0.24}, "Rh3": {"Vzz_1e21_V_per_m2": -1.97, "asymmetry": 0.2}}}, "ground_state": {"method": "r²SCAN", "program": "dft", "energy_above_hull_meV_per_atom": 23, "magnetic_order": "none"}, "notes_on_the_results": {"notes": ["At Rh1, Rh2 and Rh3, a coarser mesh of k-points may change the gradient by up to a quarter, or by 0.04 × 10²¹ V/m² where it is small."]}, "run_times": {"this_property": ["r²SCAN single point with electric field gradients (6 atoms, 4,500 k-points): 19 s on 16 vCPUs (AMD EPYC).", "r²SCAN single point with electric field gradients (6 atoms, 2,304 k-points): 29 s on 4 vCPUs (AMD EPYC).", "Together these used 7.0 vCPU-minutes."]}}